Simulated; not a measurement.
{"formula": "La2CuAu", "space_group": "Pmc2_1", "property": "relaxed structure and formation energy", "method": {"name": "r²SCAN", "program": "our DFT code", "known_error": "On alloys and other crystals with few anions or none in our tests, it missed measured formation enthalpies by 0.05 eV per atom and volumes by 1.5% on average. Its competing phases and elements may have used any of our builds. Put on one zero, their energies agreed within 0.13 meV per atom in nine of ten, but about one magnetic run in fifty ended in another state."}, "notes": ["A learned potential took the relaxation's first steps, and DFT finished it. No distortion of lower symmetry was looked for, except any that an order of spins or orbitals brings, so the crystal may be unstable against one.", "The values with spin–orbit coupling rest on a further run, with no atom moved. All the others leave it out. In our tests on six compounds, our DFT code and VASP differed by 0.01 eV per atom on average in the coupling's effect on the formation energy.", "The hull is built from a list of measured and predicted phases of these elements, in the same method. Most of those were relaxed by a learned potential and then loosely by DFT, which in a few left the potential's cell as it was.", "In our tests the cohesive energies of 22 transition metals missed by 0.4 eV per atom on average, and a compound carries its elements' errors in proportion.", "The states at the Fermi level are averaged over about 0.1 eV.", "A label such as La1 counts that element's sites, in the structure's order.", "The formation energy is relative to double hcp La, fcc Cu and fcc Au."], "values": {"formation_energy_eV_per_atom": -0.523, "energy_above_hull_meV_per_atom": 12, "cohesive_energy_eV_per_atom": 4.32, "band_gap_eV": 0.0, "states_at_fermi_level_per_eV_per_atom": 0.53, "unenhanced_sommerfeld_coefficient_mJ_per_K2_per_mol_of_atoms": 1.24, "density_g_per_cm3": 8.47, "volume_Å3_per_atom": 26.38, "magnetic_order": "none", "formation_energy_with_spin_orbit_eV_per_atom": -0.541, "band_gap_with_spin_orbit_eV": 0.0, "states_at_fermi_level_with_spin_orbit_per_eV_per_atom": 0.55, "dimensions_of_bonding": 3, "is_polar": true, "nearest_neighbours_Å": {"Cu–Au": 2.84, "La–Cu": 3.07, "La–Au": 3.09}, "neighbours": {"La1": "3 Cu (1 at 3.07, 1 at 3.10 and 1 at 3.11 Å), 4 Au (2 at 3.21 and 2 at 3.24 Å) and 6 La (2 at 3.85, 2 at 3.92 and 2 at 3.96 Å)", "La2": "3 Au (1 at 3.09, 1 at 3.11 and 1 at 3.12 Å), 4 Cu (2 at 3.19 and 2 at 3.25 Å) and 8 La at 3.85 to 4.07 Å", "Cu": "2 Au at 2.84 Å and 7 La at 3.07 to 3.25 Å", "Au": "2 Cu at 2.84 Å and 7 La at 3.09 to 3.24 Å"}, "lowest_mixture_of_other_formulas": [{"formula": "La2Au", "space_group": "Pnma", "share_of_atoms": 0.375, "formation_energy_eV_per_atom": -0.632, "structure_is_from": "the Materials Project"}, {"formula": "LaCu2", "space_group": "P6/mmm", "share_of_atoms": 0.375, "formation_energy_eV_per_atom": -0.195, "structure_is_from": "the Materials Project"}, {"formula": "LaAu", "space_group": "Cmcm", "share_of_atoms": 0.25, "formation_energy_eV_per_atom": -0.9, "structure_is_from": "the Materials Project"}], "energy_above_that_mixture_meV_per_atom": 12}, "structure": {"cell": {"a": 4.749, "b": 5.804, "c": 7.658}, "sites": [["La", "2a", 0, 0.128, 0], ["La", "2b", 0.5, 0.3806, 0.3667], ["Cu", "2a", 0, 0.3726, 0.6447], ["Au", "2b", 0.5, 0.1208, 0.7182]], "relaxed_in": "r²SCAN", "before_relaxation": {"source": "a calculated one from the Open Quantum Materials Database", "space_group": "Pmc2_1", "cell": {"a": 4.731, "b": 5.915, "c": 7.542}, "sites": [["La", "2a", 0, 0.1231, 0], ["La", "2b", 0.5, 0.3832, 0.3603], ["Cu", "2a", 0, 0.3797, 0.6408], ["Au", "2b", 0.5, 0.1202, 0.7172]]}}, "notes_on_the_results": {"notes": ["Another structure of this formula, one from OQMD in space group Pmn2_1, is level with the crystal, and has nearly the same volume.", "No lower state came from starting with parallel or opposed spins."]}, "run_times": {"relaxation_and_ground_state": ["The learned potential PET-MAD, first guess at the structure, which DFT may not use (8 atoms): 12 s on 4 vCPUs (Intel Xeon).", "Our DFT code, r²SCAN single point, 10 runs (8 atoms): from 15 s (192 k-points, light settings) to 76 s (54 k-points, spin-polarised) on 4 vCPUs (AMD EPYC), summing to 7.1 min.", "Our DFT code, r²SCAN single point, 2 runs (16 atoms, 96 k-points, spin-polarised, light settings): 33 to 41 s each on 16 vCPUs (AMD EPYC).", "Our DFT code, r²SCAN relaxation (8 atoms, 200 k-points, 8 steps): 20 s on 16 vCPUs (AMD EPYC).", "Our DFT code, r²SCAN single point with band energies (8 atoms, 224 k-points, bands at 180 k-points): 17 s on 16 vCPUs (AMD EPYC).", "Our DFT code, r²SCAN single point with density of states (8 atoms, 108 k-points, 864-point k-mesh for the density of states): 18 s on 16 vCPUs (AMD EPYC).", "Our DFT code, r²SCAN+SOC single point with density of states (8 atoms, 108 k-points, 864-point k-mesh for the density of states): 52 s on 16 vCPUs (AMD EPYC).", "Together these used 77 vCPU-minutes."]}}